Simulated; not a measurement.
{"formula": "In3AlAs4", "space_group": "P-43m", "property": "surface energy and band edges", "of": {"face": "(1 1 1)", "terminations": ["As, with 3 As at 0.15 Å beneath it as cut", "In3Al, with 3 As at 0.82 Å beneath it as cut"]}, "method": {"name": "r²SCAN+rVV10 on a slab", "program": "dft"}, "notes": ["The cut breaks 4.9 In–As (2.63 Å) and 1.6 Al–As (2.47 Å) bonds per nm², for the two new faces together.", "The slab's two sides differ, so its energy and stress are their means, and any pair of numbers is in the order of the terminations.", "The slab is bare and stoichiometric. A learned potential (PET-OMat) chose its cut."], "caution": "Some of these results are doubtful; see the notes after them.", "structure": {"cell": {"a": 5.972}, "sites": [["In", "3c", 0, 0.5, 0.5], ["Al", "1a", 0, 0, 0], ["As", "4e", 0.2391, 0.2391, 0.2391]], "relaxed_in": "r²SCAN+rVV10", "starting_structure": "an ordered model of a disordered alloy, made by putting other elements into a structure from the Materials Project or the Crystallography Open Database and relaxing it with the learned potential PET-OMat", "slab": {"atoms": 40, "thickness_A": 17.2, "surface_cell": {"a": 8.45, "b": 8.45, "gamma": 60.0}}}, "values": {"mean_surface_energy_J_per_m2": null, "ionisation_energy_eV": null, "electron_affinity_eV": null}, "ground_state": {"method": "r²SCAN+rVV10", "program": "dft", "energy_above_hull_meV_per_atom": 8, "magnetic_order": "none"}, "notes_on_the_results": {"notes": ["As cut, the slab seems to have an electric field inside, from a polar cut or from charge that passes between its sides, and it wasn't relaxed. Another termination of this face needn't have one. Such a field tilts a slab's levels, and makes its energy depend on its thickness. So its figures are unreliable, and none is given as a value.", "The remaining notes are on the crystal's structure and ground state.", "At its size, the gap in r²SCAN+rVV10 is typically 20 to 40% too narrow, by our tests, and can be under half the real one."], "on_the_method": {"known_error": "None applies, since it gives no value."}}, "run_times": {"this_property": ["The learned potential PET-OMat, first guess at the structure, which DFT may not use (8 atoms): 8 s on 4 vCPUs (Intel Xeon).", "The learned potential PET-OMat, screening and relaxations of candidate slabs, 4 runs (at most 128 atoms): from 69 s (1 face) to 5.0 min (9 faces) on 16 vCPUs (AMD EPYC), summing to 9.0 min.", "r²SCAN+rVV10 single point, 22 runs: from 14 s (24 atoms, 25 k-points, cell with vacuum) to 7.8 min (96 atoms, 25 k-points, cell with vacuum) on 16 vCPUs (AMD EPYC), summing to 38 min.", "r²SCAN+rVV10 single point, 8 runs: from 10 s (8 atoms, 150 k-points) to 67 s (8 atoms, 931 k-points) on 4 vCPUs (AMD EPYC), summing to 3.9 min.", "r²SCAN+rVV10 relaxation in a fixed cell, 11 runs (cell with vacuum): from 12 s (32 atoms, 16 k-points, 2 steps) to 6.0 min (64 atoms, 4 k-points, 21 steps) on 16 vCPUs (AMD EPYC), summing to 24 min.", "r²SCAN+rVV10 single point with band energies, 5 runs (cell with vacuum): from 29 s (32 atoms, 25 k-points, bands at 20 k-points) to 9.6 min (96 atoms, 25 k-points, bands at 14 k-points) on 16 vCPUs (AMD EPYC), summing to 19 min.", "r²SCAN+rVV10 single point with band energies (8 atoms, 5×5×5 k-mesh, bands at 1 k-point): 7 s on 4 vCPUs (AMD EPYC).", "HSE06 single point (8 atoms, 5×5×5 k-mesh): 11 s on 16 vCPUs (AMD EPYC).", "HSE06 single point, 3 runs (cell with vacuum): from 4.6 min (24 atoms, 9 k-points) to 12 min (32 atoms, 6 k-points) on 16 vCPUs (AMD EPYC), summing to 23 min.", "HSE06 single point, 2 runs (64 atoms, 4 k-points, cell with vacuum): 66 min to 3.2 h each on 32 vCPUs.", "Together these used 169 vCPU-hours.", "These runs were for 6 cuts of its faces together."]}}